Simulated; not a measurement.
{"series": "Na in the voids of amorphous Ta–Si–N with about 2.5 to 3 Ta to each Si", "what_changes": "the share of N", "about": "These values are gathered from the members' own records, and the series may have further members that aren't given here. A pair of members is compared in the methods that have both. The methods disagree on it if two put it in opposite orders, each by more than any stated margin, and it's otherwise too close to tell if one is within that margin. Signs are counted likewise. A percentage is null where the mean size is within the margin. Agreement between methods doesn't show that they're right.", "quantities": [{"quantity": "the mean solution energy of an extra atom that was put into a void, against its element, in eV", "methods_and_checks": ["Plane-wave PAW DFT, on paths that a learned potential proposed, in cells of 100 to 120 atoms that learned potentials quenched. The other methods are single points on them, and PBEsol's and RPBE's are scaled to their own volumes. This missed its check. It rests on three loose measurements of Cu's activation energy, with a mark of 25% on average. The last probably includes the energy of solution, and our mean top over the element is 58% under it. We found no value that we could use for amorphous Ta–N, Ta–Si–N, Ti–Si–N, W–N or a carbide. In 32 scored cases in metallic glasses the same barrier was on average 53% off, and too low in all. So these single hops' barriers and rates shouldn't be taken for those of long-range diffusion. No solution energy was checked. Sites differ, so in nitrides and carbides a case's mean solution energy has a standard error of about 0.24 eV (34% of its typical size), and its mean barrier one of 0.23 eV (18%). In other hosts those are 0.16 eV (26%) and 0.18 eV (16%)."]}, {"quantity": "the mean barrier of the lowest single hop that was found from where it came to rest, in eV", "methods_and_checks": ["Plane-wave PAW DFT, on paths that a learned potential proposed, in cells of 100 to 120 atoms that learned potentials quenched. The other methods are single points on them, and PBEsol's and RPBE's are scaled to their own volumes. This missed its check. It rests on three loose measurements of Cu's activation energy, with a mark of 25% on average. The last probably includes the energy of solution, and our mean top over the element is 58% under it. We found no value that we could use for amorphous Ta–N, Ta–Si–N, Ti–Si–N, W–N or a carbide. In 32 scored cases in metallic glasses the same barrier was on average 53% off, and too low in all. So these single hops' barriers and rates shouldn't be taken for those of long-range diffusion. No solution energy was checked. Sites differ, so in nitrides and carbides a case's mean solution energy has a standard error of about 0.24 eV (34% of its typical size), and its mean barrier one of 0.23 eV (18%). In other hosts those are 0.16 eV (26%) and 0.18 eV (16%)."], "members": [{"member": "amorphous Ta₇₅Si₂₅", "note": "In 4 of 6 places it took a host atom's site.", "r²SCAN": 1.04, "PBEsol": 1.06, "RPBE": 1.02}, {"member": "amorphous Ta₅₀Si₂₀N₃₀", "note": "In 1 of 6 places it took a host atom's site. Its record has doubts on 1 of 6 places.", "r²SCAN": 1.62, "PBEsol": 1.52, "RPBE": 1.44}, {"member": "amorphous Ta₃₆Si₁₄N₅₀", "note": "Its record has doubts on 3 of 6 places.", "r²SCAN": 2.07, "PBEsol": 1.92, "RPBE": 1.85}], "agreement": {"margin": 0.05, "all methods": {"on_each_member's_sign": {"agree": 3, "disagree": 0}, "on_each_pair's_order": {"agree": 3, "disagree": 0}}, "PBEsol against r²SCAN": {"on_each_member's_sign": {"agree": 3, "disagree": 0}, "on_each_pair's_order": {"agree": 3, "disagree": 0}, "mean_difference": -0.0767, "mean_absolute_difference_as_percent_of_the_mean_size": 5.7, "mean_absolute_difference_in_changes_between_members_as_percent_of_their_mean_size": 16.5}, "RPBE against r²SCAN": {"on_each_member's_sign": {"agree": 3, "disagree": 0}, "on_each_pair's_order": {"agree": 3, "disagree": 0}, "mean_difference": -0.14, "mean_absolute_difference_as_percent_of_the_mean_size": 8.9, "mean_absolute_difference_in_changes_between_members_as_percent_of_their_mean_size": 19.4}}}, {"quantity": "the mean energy at that hop's top, against the guest's element, in eV", "methods_and_checks": ["Plane-wave PAW DFT, on paths that a learned potential proposed, in cells of 100 to 120 atoms that learned potentials quenched. The other methods are single points on them, and PBEsol's and RPBE's are scaled to their own volumes. This missed its check. It rests on three loose measurements of Cu's activation energy, with a mark of 25% on average. The last probably includes the energy of solution, and our mean top over the element is 58% under it. We found no value that we could use for amorphous Ta–N, Ta–Si–N, Ti–Si–N, W–N or a carbide. In 32 scored cases in metallic glasses the same barrier was on average 53% off, and too low in all. So these single hops' barriers and rates shouldn't be taken for those of long-range diffusion. No solution energy was checked. Sites differ, so in nitrides and carbides a case's mean solution energy has a standard error of about 0.24 eV (34% of its typical size), and its mean barrier one of 0.23 eV (18%). In other hosts those are 0.16 eV (26%) and 0.18 eV (16%)."], "members": [{"member": "amorphous Ta₇₅Si₂₅", "note": "In 4 of 6 places it took a host atom's site.", "r²SCAN": 5.18, "PBEsol": 5.21, "RPBE": 5.13}, {"member": "amorphous Ta₅₀Si₂₀N₃₀"}, {"member": "amorphous Ta₃₆Si₁₄N₅₀", "note": "Its record has doubts on 3 of 6 places.", "r²SCAN": 1.9, "PBEsol": 1.71, "RPBE": 2.03}]}]}